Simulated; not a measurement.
{"formula": "KAlSe2", "space_group": "C2/c", "property": "refractive index and optical absorption", "method": {"name": "r²SCAN+rVV10 by independent particles, moved to HSE06's gap, without excitons, local fields, phonons or spin–orbit coupling", "program": "dft", "known_error": "In our tests on 54 crystals with direct gaps over 1.2 eV, it missed the refractive index measured below the gap by 3% on average, while Abbe numbers were about a quarter too high, and absorption near the edge was often only half the measured."}, "notes": ["The onsets share the error of HSE06's gap. In our tests on 150 semiconductors to which it gave 1 to 4 eV, HSE06 missed the measured gap by 0.3 eV on average, and was up to about 1 eV too narrow in ionic ones.", "The remaining notes are on the crystal's structure and ground state.", "The gap in r²SCAN+rVV10 is typically 20 to 30% too narrow, by our tests."], "values": {"refractive_index_at_long_wavelengths": 2.05, "electronic_permittivity": 4.2, "refractive_index_at_589_nm": 2.12, "refractive_index_at_589_nm_by_polarisation": {"along b": 2.08, "perpendicular to the bc plane": 2.1, "along c": 2.19}, "birefringence_at_long_wavelengths": 0.097, "birefringence_at_589_nm": 0.108, "abbe_number": 20, "onset_of_direct_absorption_at_1_per_μm_eV": 4.15, "onset_above_band_gap_eV": 0.38, "onset_of_direct_absorption_at_10_per_μm_eV": 4.72, "direct_absorption_at_589_nm_per_μm": 0, "efficiency_of_an_ideal_solar_cell_0.5_μm_thick_by_direct_absorption_percent": 0.0}, "structure": {"cell": {"a": 7.972, "b": 11.031, "c": 6.063, "beta": 119.36}, "sites": [["K", "4e", 0, 0.1333, 0.25], ["Al", "4e", 0, 0.5065, 0.25], ["Se", "8f", 0.1939, 0.385, 0.1342]], "relaxed_in": "r²SCAN+rVV10", "starting_structure": "a calculated one from the Alexandria database"}, "ground_state": {"method": "r²SCAN+rVV10", "program": "dft", "energy_above_hull_meV_per_atom": 34, "magnetic_order": "none"}, "notes_on_the_results": {"notes": ["Every transition is moved up by 0.46 eV, which makes the least direct gap 3.81 eV, as in HSE06. The band gap in HSE06 is 3.77 eV, and without phonons nothing is absorbed between the two.", "The transition across r²SCAN+rVV10's least direct gap, at Γ, is forbidden or nearly so: its Kane energy 2|p|²/m is under 0.01 eV. The first transition at that point whose mean Kane energy is 1 eV or more lies 0.25 eV higher.", "Direct absorption that is under 1 per μm, but can still matter in a thick piece, begins at the least direct gap of 3.81 eV.", "Some polarisation reaches 1 per μm at 4.07 eV, and at 4.58 eV all of them do, a spread of 0.50 eV. The first polarisation lies at 16° from a and the last perpendicular to the ab plane, 73° apart.", "Up to 11 eV, the mean ε₂, smoothed by 0.1 eV, has a peak of 8.7 at 6.9 eV.", "The remaining notes are on the crystal's structure and ground state.", "The crystal lies 34 meV per atom above another structure of this formula, one from the Materials Project in space group C2/c too but with its atoms arranged differently."]}, "run_times": {"this_property": ["HSE06 single point with band energies (8 atoms, 3×3×3 k-mesh, bands at 7 k-points): 12 s on 16 vCPUs (Intel Xeon).", "r²SCAN+rVV10 single point with independent-particle optics (8 atoms, 80 k-points, 86 bands, k·p interpolation between the k-points): 2.0 min on 4 vCPUs (Intel Xeon).", "r²SCAN+rVV10 single point with independent-particle optics (8 atoms, 80 k-points, 1 k-point for the optics, 18 empty bands): 57 s on 4 vCPUs (Intel Xeon).", "Together these used 15 vCPU-minutes."]}}